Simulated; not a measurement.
{"formula": "TlAgHgF6", "space_group": "P4_2nm", "property": "band gap", "method": {"name": "HSE06, without phonons or spin–orbit coupling, but for the values that name the coupling", "program": "dft", "known_error": "In our tests on 80 compounds of Cu or Ag, HSE06 missed the measured gap by 0.35 eV on average, and was usually too narrow."}, "notes": ["HSE06's band edges were sought on its k-mesh, at points where the ground state's bands lie at or near their edges, and where its own levels pointed to a narrower gap. So a place that symmetry doesn't fix is usually taken from those bands, and is only rough.", "The change that spin–orbit coupling makes to the gap is from HSE06 made self-consistent with it.", "In our tests on five halides of Tl or Pb, HSE06's gap with the coupling was 0.4 to 1.0 eV narrower than the measured one.", "Coordinates of k are in the reciprocal axes of the conventional cell.", "The remaining notes are on the crystal's structure and ground state.", "r²SCAN puts Cu's and Ag's filled d levels too high, so such a compound's gap is typically 1 to 2 eV too narrow, and can close."], "structure": {"cell": {"a": 5.234, "c": 10.916}, "sites": [["Tl", "2a", 0, 0, 0], ["Ag", "2a", 0, 0, 0.3339], ["Hg", "2a", 0, 0, 0.6684], ["F", "4c", 0.1846, 0.1846, 0.8427], ["F", "4c", 0.1956, 0.1956, 0.1512], ["F", "4c", 0.2079, 0.2079, 0.5078]], "relaxed_in": "r²SCAN", "starting_structure": "a calculated one from the Alexandria database"}, "values": {"band_gap_eV": 1.19, "gap_type": "indirect", "valence_top_at": "near k = (0.44, 0, 0)", "conduction_bottom_at": "Γ", "least_direct_gap_eV": 1.28, "least_direct_gap_at": "Γ", "band_gap_with_spin_orbit_eV": 1.14, "least_direct_gap_with_spin_orbit_eV": 1.22}, "ground_state": {"method": "r²SCAN", "program": "dft", "energy_above_hull_meV_per_atom": 41, "band_gap_eV": 0.0, "band_gap_with_spin_orbit_eV": 0.0, "magnetic_order": "none"}, "notes_on_the_results": {"notes": ["The structure was relaxed as a metal's, since r²SCAN leaves it no gap.", "The remaining notes are on the crystal's structure and ground state.", "Spin–orbit coupling takes the ground state's density of states at the Fermi level from 0.08 to 0.11 per eV per atom."]}, "run_times": {"this_property": ["HSE06 single point with band energies, 3 runs (18 atoms): from 30 s (32 k-points, bands at 3 k-points) to 62 s (75 k-points, bands at 8 k-points) on 16 vCPUs (Intel Xeon), summing to 2.1 min.", "HSE06+SOC single point with band energies (18 atoms, 32 k-points, bands at 1 k-point): 3.1 min on 32 vCPUs (Intel Xeon).", "Together these used 2.2 vCPU-hours."]}}